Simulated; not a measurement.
{"formula": "TlCePdSe3", "space_group": "P2_1/m", "property": "Bader charges", "method": {"name": "r²SCAN+rVV10, with Bader's analysis of the density", "program": "our DFT code", "known_error": "In our tests on over 100 crystals, our DFT code's and VASP's mean charges of an element differed by 0.01 e in the median, and by about 0.3 e at most, in perchlorates, where our DFT code's match a calculation with all the electrons."}, "notes": ["Sites are numbered by element in the order of the structure's list, and are given only where an element's atoms differ by 0.05 e or more.", "A Bader charge is not an oxidation state: in a salt it's usually smaller, and in an alloy it also counts how the atoms share the space.", "Our own script averages the atoms' charges, and gives any maximum of the density on a bond between two like atoms of a non-metal or metalloid to those atoms.", "Electrons between the atoms, as in an electride, count as an atom's unless the density has a maximum there.", "The values leave out spin–orbit coupling.", "The remaining notes are on the crystal's structure and ground state.", "r²SCAN leaves the 4f electron of trivalent Ce at the Fermi level, which can make an insulator a metal. A partly filled 4f shell has several states in r²SCAN, and a calculation can end in one that is up to 0.1 eV per atom above the lowest."], "values": {"mean_charges_e": {"Tl": 0.59, "Ce": 1.8, "Pd": 0.03, "Se": -0.81}, "charges_of_unlike_sites_e": {"Se1": -0.9, "Se2": -1.03, "Se3": -0.49}, "mean_basin_volumes_Å3": {"Tl": 30.1, "Ce": 19.6, "Pd": 18.9, "Se": 31.4}}, "structure": {"cell": {"a": 8.744, "b": 4.245, "c": 9.301, "beta": 106.25}, "sites": [["Tl", "2e", 0.1949, 0.25, 0.2307], ["Ce", "2e", 0.6863, 0.25, 0.1618], ["Pd", "2e", 0.0932, 0.25, 0.5716], ["Se", "2e", 0.1103, 0.25, 0.8671], ["Se", "2e", 0.5421, 0.25, 0.839], ["Se", "2e", 0.7876, 0.25, 0.4802]], "relaxed_in": "r²SCAN+rVV10", "starting_structure": "a calculated one from the Alexandria database"}, "ground_state": {"method": "r²SCAN+rVV10", "program": "our DFT code", "energy_above_hull_meV_per_atom": 102, "magnetic_order": "none"}, "run_times": {"this_property": ["Our DFT code, r²SCAN+rVV10 single point with Bader charges (12 atoms, 294 k-points): 71 s on 16 vCPUs (Intel Xeon)."]}}